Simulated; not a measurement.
{"formula": "W2C", "space_group": "P-31m", "property": "a calculation that gave no result", "of": {"calculation": "a search for hops in a learned potential", "settings": {"ion": "W", "by": "interstitial"}}, "method": {"name": "a search for hops in a learned potential, for the crystal as relaxed in r²SCAN", "program": "UPET 0.3.1, and the DFT code"}, "caution": "The crystal's structure or ground state is in some doubt; see the notes after the results.", "structure": {"cell": {"a": 5.226, "c": 4.744}, "sites": [["W", "6k", 0.3321, 0, 0.2476], ["C", "1a", 0, 0, 0], ["C", "2d", "1/3", "2/3", 0.5]], "relaxed_in": "r²SCAN", "starting_structure": "a calculated one from the Open Quantum Materials Database"}, "ground_state": {"method": "r²SCAN", "program": "dft", "energy_above_hull_meV_per_atom": 127, "magnetic_order": "none"}, "notes_on_the_results": {"notes": ["No barrier is given for interstitial W, since the search in the learned potential failed to reach the saddle of a hop that may decide the barrier, and a second search, in PET-OMat, gave no sound path either. So DFT had no sound path to calculate. The search ran in the learned potential PET-MAD, in a supercell of 54 atoms that repeats every 9.1 Å, with the crystal's lattice held. The interstitial and its saddles were then relaxed again in a cell of 324 atoms (15.7 Å), whose energies are given. The interstitial can rest in several forms. Form A is at (0.00, 0.12, 0.50), with 4 C at 2.26 to 2.33 Å and 6 W at 2.37 to 2.70 Å. Form B, which is 0.24 eV higher, is at (0.28, 0.56, 0.00), with 3 C at 2.27 to 2.49 Å and 6 W at 2.40 to 2.62 Å. Energies are counted from the interstitial's lowest form. The interstitial's lowest hops are one from form A to form A, of 1.30 Å along a, with its saddle at 0.19 eV; one from form B to form B, of 0.85 Å in the ab plane, at 0.31 eV; one from form A to form B, in which 2 atoms move together, by 2.08 and 1.62 Å, at 0.59 eV; one from form A to form B, in which 2 atoms move together, by 2.41 and 1.92 Å, at 0.60 eV; one from form A to form B, in which 2 atoms move together, by 1.72 and 1.62 Å, at 0.62 eV. Of 16 candidate hops, 11 were followed to a saddle. As the potential relaxes them, without DFT, the hops that it followed to a saddle cross the crystal in all three directions at 0.59 eV, which is at best an upper limit. That figure doesn't count as a value. As the potential relaxes it, a form of the interstitial has equivalent places 0.7 Å apart, which the search counts as one. No saddle was sought for the step between them, so if the path needs that step, the barrier may be higher. Halfway along, and roughly relaxed by the potential in the smaller cell, one hop whose saddle wasn't reached lies at 0.49 eV. The search broke down there, so that is no result. Its band had its highest image at 1.35 eV when given up, which is no result either. The search was then repeated with PET-OMat as the potential. As the potential relaxes them, without DFT, the hops that it followed to a saddle cross the crystal in all three directions at 0.78 eV, which is at best an upper limit. That figure doesn't count as a value. As the potential relaxes it, a form of the interstitial has equivalent places 0.6 Å apart, which the search counts as one. No saddle was sought for the step between them, so if the path needs that step, the barrier may be higher. Halfway along, and roughly relaxed by the potential in the smaller cell, one hop whose saddle wasn't reached lies at 0.09 eV (though its saddle is probably over 0.36). The search broke down there, so that is no result. Every barrier, place, length and energy here, but the perfect crystal's, comes from structures that the learned potential relaxed and DFT didn't. Fixed settings of the search for hops, unless a run says otherwise: BFGS relaxes the defect's forms to 0.015 eV/Å or for 150 steps, whichever comes first. Each hop is first relaxed halfway along, in up to 5 of the roomiest ways past the atoms in between. Only hops that may bear on a barrier, and a few more, get a band, by one of those ways. Another way gets one only if its middle lies below that band's top, so a lower way can be missed. A band starts with 5 to 9 images between its ends, and has springs of 1 eV/Å² and the improved tangent. FIRE moves it to 0.3 eV/Å or for 25 steps, and then, with its top image climbing and looser limits for the others, to 0.04 eV/Å or for 80 steps. A band that passes a resting place is split there. A top image that hasn't settled is then moved on its own, by BFGS. A hop is given up if its ends relax to other places, if over 0.12 eV/Å is left on its top image, or if an atom jumps over 2.2 Å between images. In a larger cell BFGS relaxes each form and saddle to 0.01 eV/Å or for 110 steps, with a saddle kept from moving along its band. Any band still running 120 minutes into the search is stopped, and so is any relaxation at 180 minutes. Within one search, any second potential only recalculates the energies, with no atom moved, and its figures aren't given here.", "The remaining notes are on the crystal's structure and ground state.", "Another structure of this formula, one from the Materials Project in space group Pbcn, lies 16 meV per atom below the crystal."]}, "run_times": {"this_calculation": ["The learned potential PET-MAD, relaxations and nudged elastic bands for an interstitial's hops, then single points of the smaller cell in PET-OMat (55 atoms, at least 11 paths, minima and saddles relaxed again with 325 atoms): 12 min on 16 vCPUs (AMD EPYC).", "The learned potential PET-OMat, relaxations and nudged elastic bands for an interstitial's hops, then single points of the smaller cell in PET-MAD (55 atoms, at least 13 paths, minima and saddles relaxed again with 325 atoms): 14 min on 16 vCPUs (AMD EPYC).", "Together these used 7.1 vCPU-hours."]}}